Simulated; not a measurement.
{"formula": "NpPS4", "space_group": "I4_1/acd", "property": "orbital make-up of the electronic states", "method": {"name": "r²SCAN, with Löwdin's projections of the states", "program": "our DFT code", "known_error": "In our tests on 61 crystals, our DFT code and VASP agreed within 0.05 eV on a centre and 1 point on a share nine times in ten, but another choice of orbitals often changes a share by 10 to 60% of itself, and typically moves a centre by 0.1 eV, or by 0.3 for an early metal's d and 0.7 for a metal's p."}, "notes": ["Our DFT code projects the states on free atoms' orbitals, made orthogonal by Löwdin's method, and our own script averages over energy, so counts and shares are approximate.", "A shell's centre is the mean energy of the middle 80% of its filled states, over all its element's atoms, and its marks are the means around their 10% and 90% points. Its count includes its share of the bonds, so a formally empty shell has one too.", "Energies are from the valence-band top, and states are counted down to −12 eV, or −17 for Np 6d, P 3p and S 3p. A shell may have gaps between its marks, so its centre is a mean and needn't be a level. Weight in a distant band can pull a mark far out, and the centre too.", "In reality the 5f states of Np are much changed by spin–orbit coupling and by correlation, which are left out, so their figures are only a rough guide.", "The shares of the highest filled and the lowest empty state are means over any states that are degenerate with them. Those within 0.3 eV can differ, since a flatter band nearby can outweigh that state.", "The rest of the states lies in shells that aren't named, such as most elements' outer s, or in no orbital, as between the atoms. Most metals' empty p shells aren't projected on, so their neighbours' counts and shares take in part of that weight.", "The d shell of Np is wide enough to take in part of the neighbours' states, so its weight in the filled states can be too high.", "The remaining notes are on the crystal's structure and ground state.", "A partly filled 5f shell has several states in r²SCAN, and a calculation can end in one that is up to 0.1 eV per atom above the lowest, with another gap and another ranking of the magnetic orders.", "The ground state's moments on neptunium are the spins alone, without the orbital moments that spin–orbit coupling brings. The real moments on neptunium, and their order, may be quite different, or they may vanish.", "r²SCAN puts the filled 5f levels of neptunium too high and the empty ones too low, so the real gap may be much wider than r²SCAN's.", "With spin–orbit coupling a gap in r²SCAN is usually too narrow, so it needn't be nearer the real one than the gap without.", "r²SCAN can choose the wrong magnetic order, or give one to a crystal that really has none."], "caution": "The crystal's structure or ground state is in some doubt; see the notes after the results.", "structure": {"origin_choice": 2, "cell": {"a": 10.973, "c": 19.308}, "sites": [["Np", "8a", 0, 0.25, 0.375], ["Np", "8b", 0, 0.25, 0.125], ["P", "16e", 0.0369, 0, 0.25], ["S", "32g", 0.0666, 0.0026, 0.8376], ["S", "32g", 0.0922, 0.6146, 0.9976]], "relaxed_in": "r²SCAN", "starting_structure": "a measured one from the Crystallography Open Database"}, "values": {"filled_shells": {"Np 6d": {"electrons_per_atom": 1.8, "centre_eV": null, "lower_mark_eV": null, "upper_mark_eV": -1.7}, "Np 5f": {"electrons_per_atom": 4.2, "centre_eV": -0.22, "lower_mark_eV": -1.4, "upper_mark_eV": -0.1}, "P 3p": {"electrons_per_atom": 2.8, "centre_eV": null, "lower_mark_eV": null, "upper_mark_eV": -5.0}, "S 3p": {"electrons_per_atom": 4.5, "centre_eV": -3.14, "lower_mark_eV": -6.4, "upper_mark_eV": -1.5}}, "shares_within_0.3_eV_of_the_valence_band_top_percent": {"Np 5f": 92, "S 3p": 5, "Np 6d": 1, "the rest": 1}, "shares_within_0.3_eV_of_the_conduction_band_bottom_percent": {"Np 5f": 75, "Np 6d": 10, "S 3p": 6, "P 3p": 1, "the rest": 7}, "shares_of_the_highest_filled_state_percent": {"Np 5f": 87, "S 3p": 10, "Np 6d": 2, "the rest": 2}, "shares_of_the_lowest_empty_state_percent": {"Np 5f": 42, "Np 6d": 26, "S 3p": 14, "P 3p": 1, "the rest": 17}}, "ground_state": {"method": "r²SCAN", "program": "our DFT code", "energy_above_hull_meV_per_atom": 0, "magnetic_order": "antiferromagnetic"}, "notes_on_the_results": {"notes": ["Part of Np 6d lies far down, among the s bands, which pull its lower mark down to −13.7 eV, and can pull its centre too, which comes out at −4.63 eV, so neither is given as a value.", "Part of P 3p lies far down, among the s bands, which pull its lower mark down to −13.6 eV, and can pull its centre too, which comes out at −8.38 eV, so neither is given as a value.", "The remaining notes are on the crystal's structure and ground state.", "In its magnetic order, a distortion shifts atoms by up to 0.04 Å, which is averaged out in the structure that is given.", "The ground state's band edges weren't searched for again with spin–orbit coupling, so its gap with that may be too wide."]}, "run_times": {"this_property": ["Our DFT code, r²SCAN single point with density of states (48 atoms, 3×3×3 k-mesh, 6×6×6 k-mesh for the density of states, spin-polarised): 31 min on 16 vCPUs (Intel Xeon)."]}}